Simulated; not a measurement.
{"formula": "Mg3CdTe4", "space_group": "P-43m", "property": "point defect", "of": {"defect": "Te vacancy"}, "method": {"name": "DD-RSH-CAM supercell at one k-point, with the atoms relaxed from where r²SCAN+rVV10 left them after a search in PBEsol, and corrected for its size, with r²SCAN+rVV10's changes of energy in a larger supercell of 96 atoms", "program": "VASP 6.6.1, with our DFT code for the band gap and the permittivities, and pydefect 0.10.1 for the correction", "known_error": "Seven anion vacancies' levels were 0.2 eV from measured ones on average; those tests had no larger supercell and no relaxation in the hybrid."}, "notes": ["Charges from +2 to −2 were calculated, in a supercell of 48 atoms whose images lie 11.2 Å apart. There, at one mean-value k-point, away from Γ, VASP relaxed 13 defect structures with PBEsol, and then, with r²SCAN+rVV10, the best at each charge that the defect held. A relaxation stops, often at its first step in the second functional, once it is predicted to gain under 4 meV more in the first or 8 meV in the second, and that gain is counted. One that runs out of steps may have up to 50 meV left. The size correction (after Kumagai and Oba) uses a static permittivity of 7.9.", "Only the nearest neighbours are listed, so longer bonds may be left out.", "The remaining notes are on the crystal's structure and ground state.", "The gap in r²SCAN+rVV10 is typically 20 to 30% too narrow, by our tests.", "With spin–orbit coupling a gap in r²SCAN+rVV10 is usually too narrow, so it needn't be nearer the real one than the gap without."], "caution": "Some of these results are doubtful; see the notes after them.", "values": {"host_band_gap_eV": 3.34, "stable_charges": [2, 0, -1, -2], "transition_levels": [{"charges": "+2/0", "above_valence_band_eV": 1.82, "below_conduction_band_eV": 1.52}, {"charges": "0/-1", "above_valence_band_eV": 2.92, "below_conduction_band_eV": 0.41}, {"charges": "-1/-2", "above_valence_band_eV": 3.16, "below_conduction_band_eV": 0.18}]}, "structure": {"cell": {"a": 6.458}, "sites": [["Mg", "3c", 0, 0.5, 0.5], ["Cd", "1a", 0, 0, 0], ["Te", "4e", 0.253, 0.253, 0.253]], "relaxed_in": "r²SCAN+rVV10", "starting_structure": "an ordered model of a disordered alloy, made by putting other elements into a structure from the Materials Project or the Crystallography Open Database and relaxing it with the learned potential PET-OMat"}, "ground_state": {"method": "r²SCAN+rVV10", "program": "our DFT code", "energy_above_hull_meV_per_atom": 2, "magnetic_order": "none"}, "notes_on_the_results": {"notes": ["VASP then relaxed the perfect cell and five of the defect's structures in DD-RSH-CAM, on the same lattice but without dispersion forces. The perfect cell's atoms moved by up to 0.02 Å, which gained 0.01 eV, and the defect's structures were given the same moves beforehand. The valence-band top is the perfect cell's highest level, moved by r²SCAN's step from its k-point to the true top. The gap of 3.34 eV is DD-RSH-CAM's by our DFT code on r²SCAN's structure, less the 0.04 eV by which relaxing narrowed it at the cell's k-point. These values leave out spin–orbit coupling, which narrows the ground state's gap by 0.26 eV. DD-RSH-CAM's share of exact exchange falls from 100% at short range to 18% at long range, which is the inverse of the crystal's electronic permittivity, and is half way between at 0.4 Å.", "With r²SCAN+rVV10, VASP also relaxed the states that are stable or nearly so in a larger supercell, of 96 atoms whose images lie 15.8 Å apart, and corrected them likewise. That changed their energies by −0.03 eV at +2, −0.01 eV at +1, −0.03 eV at 0, −0.01 eV at −1 and +0.01 eV at −2. DD-RSH-CAM wasn't run in that cell, and its energies at those charges are given the same changes.", "As the Fermi level rises through the gap, the defect's charge goes from +2 to 0, then −1, then −2. (+2/0) lies 1.82 eV above the valence-band top and 1.52 eV below the conduction-band bottom. It takes more than one electron at once (negative U), and there the charge +1 lies 0.34 eV higher. (0/−1) lies 2.92 eV above the valence-band top and 0.41 eV below the conduction-band bottom. (−1/−2) lies 3.16 eV above the valence-band top and 0.18 eV below the conduction-band bottom.", "Counting from the valence-band top, the study from r²SCAN+rVV10's energies, in HSE06's gap of 2.8 eV, has (+2/0) at 1.29 eV; (0/−1) at 2.46 eV. That puts (+2/0) 1.46 eV and (0/−1) 0.30 eV below HSE06's conduction-band bottom.", "At a charge of +2, its 3 nearest Mg (at first 2.78 Å away) move about 0.7 Å outwards, and its nearest Cd (at first 2.85 Å away) moves about 0.7 Å outwards. At a charge of 0, one Cd atom nearby moves 1.1 Å towards the site, and then has 3 Te at 3.10 to 3.13 Å and 3 Mg at 3.52 to 3.62 Å. At a charge of −1, with one unpaired electron and 48% of the atoms' spin on one Cd and three Mg, one Cd atom nearby moves 1.2 Å towards the site, and then has 3 Mg at 3.05 to 3.55 Å and 3 Te at 3.09 to 3.32 Å. At a charge of −2, one Cd atom nearby moves 1.3 Å towards the site, and then has 1 Mg at 2.81 Å and 2 Te at 3.09 Å.", "The defect's own relaxation in DD-RSH-CAM gained 0.01 eV at +2, 0.01 eV at +1, 0.03 eV at 0, 0.02 eV at −1 and 0.03 eV at −2.", "The following capture's numbers are only for information, and aren't settled, since one of its two states isn't counted as stable. At a charge of +1 the defect can capture an electron from the conduction-band bottom, which frees 1.86 eV. The atoms then move, by 9.8 amu^½ Å in mass-weighted distance, and give 1.04 eV to phonons, so the emission peaks at 0.82 eV. Of that relaxation, 0.09 eV is the correction for the cell's size, mostly for the ions' polarisation beyond it. The motion and its forces are only those within the cell. By the forces that set off that motion, the phonons' mean energy is 13 meV, and so the Huang–Rhys factor is 80. That makes the band 0.27 eV wide at half its height in the cold, and 0.55 eV at 300 K. The two states' parabolas cross 0.16 eV up, which is the classical barrier to capture without light. Any error in DD-RSH-CAM's gap passes into these energies. This capture is at the level (+1/0), 1.48 eV above the valence-band top and 1.86 eV below the conduction-band bottom. That isn't among the levels above, since the state at a charge of +1 misses being stable by 0.34 eV where it comes nearest. In that state, with one unpaired electron and 38% of the atoms' spin on one Cd, its 3 nearest Mg (at first 2.78 Å away) move about 0.35 Å outwards, and its nearest Cd (at first 2.85 Å away) moves about 0.35 Å inwards.", "That near the conduction-band bottom, and at so high a charge, (−1/−2) may not lie in the gap at all, given the error of the correction for the cell's size."]}, "run_times": {"this_property": ["Our DFT code, r²SCAN DFPT permittivity and Born charges with their ground state (8 atoms, 54 k-points, further k-points of its own for the field's response): 31 s on 4 vCPUs (AMD EPYC).", "Our DFT code, RPA@r²SCAN dielectric matrix at one q-point with its ground state (8 atoms, 4 k-points, 1,124 empty bands, 150 eV screening cutoff): 26 s on 16 vCPUs (Intel Xeon).", "Our DFT code, DD-RSH-CAM single point (8 atoms, 32 k-points): 12 s on 16 vCPUs (AMD EPYC).", "Our DFT code, r²SCAN single point, 2 runs (8 atoms): 12 s (32 k-points) and 12 s (128 k-points) on 4 vCPUs (Intel Xeon).", "Our DFT code, r²SCAN single point with band energies, 3 runs (8 atoms): from 7 s (5×5×5 k-mesh, bands at 4 k-points) to 13 s (32 k-points, bands at 19 k-points) on 4 vCPUs (Intel Xeon), summing to 28 s.", "Our DFT code, HSE06 single point (8 atoms, 32 k-points): 16 s on 16 vCPUs (AMD EPYC).", "Our DFT code, r²SCAN DFPT Γ-point phonons, permittivity and Born charges with their ground state (8 atoms, 54 k-points, further k-points of its own for the field's response): 99 s on 4 vCPUs (Intel Xeon 6975P-C).", "pydefect, finite-size charge corrections, 23 runs: 2 to 3 s each on 4 vCPUs (AMD EPYC), summing to 50 s.", "Its runs, timed or not, include those on the perfect crystal, and the semilocal search for the defect's structures."]}}